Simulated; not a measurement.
{"title": "Electromigration barriers: the Hf adatom on Al3Hf(101)", "crystal": {"formula": "Al3Hf", "structure": "D022", "space group": "I4/mmm (139)", "r²SCAN conventional cell's edges in Å, and its angles": [3.922, 3.922, 8.856, 90.0, 90.0, 90.0]}, "face": "An ideal cut, bare and relaxed, with no search for a reconstruction or segregation. It has Al outermost. Of this plane's 4 ideal cuts it's the lowest in r²SCAN, at the exact composition. Those cuts are all between whole layers. A face with only part of its top layer wasn't among them, and can be lower.", "method": "Plane-wave PAW DFT, in a periodic slab of 96 atoms, 9.7 Å thick, with its lowest layers held, about 15 Å of vacuum and a dipole correction, at the perfect crystal's lattice at 0 K, with no spin–orbit coupling or zero-point energy. The learned potential PET-MAD proposed the starting structures, and gives none of the values. Structures and vibrations are r²SCAN's, without spin, with 0.25 eV of Gaussian smearing and k-points about 0.25 Å⁻¹ apart. Energies are single points on an interpolated mesh that is twice as fine, extrapolated from 0.15 eV of smearing to none, each with a search for lower electronic and magnetic states at 0.40 Å⁻¹. PBEsol and RPBE take those structures, scaled to their own volumes of the crystal. The smooth cutoff's middle is 360 eV in r²SCAN and 360 eV in the others. The vibrations of form 2, form 3 and the saddle of hop 6 were run separately, in 17 minutes on an H100, and aren't among its listed runs.", "lab_check": "This method missed its lab check. The main method differed from 11 measured barriers of a metal's own adatom, on faces of Al, Cu, Ir, Rh and W, by 22% on average (9 too high), and gave no value for 1 more. Our limit for passing is 20%. Vacancies, formation energies and compounds' faces are unchecked.", "our_tests": "In r²SCAN, on pure metals, larger slabs moved 47 defects' easiest barriers on average by 5% of their mean size (0.29 eV at most, and 8 by over 10%), their formation energies by 10% (0.22 eV, and 22), and 39 activation energies by 4% (0.28 eV, and 7). Denser k-points moved barriers and activation energies by under 1% on average, and δD's prefactor by up to twofold. Compounds' faces weren't tested so. A search can miss a lower form or route. ", "about": "As this defect travels it carries 1 Hf atom with it. A migration barrier is the highest saddle of the lowest route found on which the defect advances without end, over the lowest form that has the same atoms, which needn't lie on that route. How much it carries depends on its number too, so the activation energy adds its formation energy, with atoms taken from or given to the bulk. That is an effective energy at 300 °C, with the chemical potentials that the bulk's single defects set at the exact composition. δD is its number per area in equilibrium, with its vibrations' entropy, times its diffusion coefficient and an atom's volume, on a terrace with no steps or thermal expansion. Neither δD nor the activation energy is given where it forms for under 0.15 eV in this slab, since a face with so cheap a defect wouldn't stay as it was cut. Rates are from classical harmonic transition-state theory, with the forms in equilibrium with each other, and are poor for barriers under about 0.15 eV. All methods use r²SCAN's vibrations of all the free atoms, in which any mode under 0.8 THz counts as that, but for a saddle's unstable one. Diffusion is that of a walk on the listed hops. A hop with no prefactor of its own takes that of r²SCAN's limiting one, and a form with no vibrations of its own takes the entropy of r²SCAN's lowest. The walk's count of parallel paths can be threefold off. The temperatures stand for a working chip, an accelerated test and the hottest step in making its wiring, at zero pressure. The current's force isn't calculated here. Lengths are in Å, volumes in Å³, charges in e and moments in μB. Bader charges are rough, and are left out where the program found their basins unstable. In r²SCAN the Hf adatom on (101) rests at 0 K as Hf on Al's site and Al adatom, which is 0.49 eV lower, and its barrier counts from there.", "search": {"about": "The potential tried the extra atom's hops, alone and in exchange with a neighbour. The defect could have at most two further misplaced atoms or empty sites, within about 5 Å, and no deeper than 1.6 Å. That width left out its displaced neighbours. A second search, from another seed, went on from the first. It sought no saddle over 7 eV. r²SCAN screened the likely hops by single points, and refined the lowest routes by climbing-image elastic bands.", "on the potential": {"forms": 8, "elastic bands": 85}, "in r²SCAN": {"single points": 24, "relaxations": 10, "elastic bands": 12}}, "supercell": [[7.844, -9.6857, 0.0], [7.844, 9.6857, 0.0], [0.0, 0.0, 25.0]], "top layers of the clean face, in r²SCAN": {"Al": {}, "Hf": {}}, "forms, with energies over each method's lowest": [{"form": 1, "energy, eV": {"r²SCAN": 0.0, "PBEsol": 0.0, "RPBE": 0.0}, "in r²SCAN": {"parts": [{"part": "Hf on Al's site", "site's depth under the top": 0.0, "neighbours": {"Al": "1 at 2.78, 1 at 2.81, 2 at 2.93, 1 at 3.18, 1 at 3.47", "Hf": "1 at 2.89, 1 at 3.08"}, "moment": 0.38}, {"part": "Al adatom", "height over the top": 1.05, "straight beneath": "no atom", "neighbours": {"Al": "1 at 2.68, 1 at 2.76, 1 at 2.87, 1 at 2.93", "Hf": "1 at 2.81, 1 at 2.93"}}], "the parts' distances from each other, from an antisite's lattice site": [3.27], "structure": {"elements, in order": "Al32Hf8Al40Hf17", "positions": [[1.961, 1.1518, 6.5], [3.922, 0.3578, 8.293], [1.961, 2.3822, 9.1895], [3.922, 4.4066, 10.0861], [5.883, 1.1518, 6.5], [7.844, 0.3578, 8.293], [5.883, 2.3822, 9.1895], [7.844, 4.4066, 10.0861], [7.844, 5.9947, 6.5], [9.805, 5.2007, 8.293], [7.844, 7.2251, 9.1895], [1.961, -0.4363, 10.0861], [7.844, -3.6911, 6.5], [9.805, -4.4851, 8.293], [7.844, -2.4607, 9.1895], [9.805, -0.4363, 10.0861], [9.805, 1.1518, 6.5], [11.7659, 0.3578, 8.293], [9.805, 2.3822, 9.1895], [11.7659, 4.4066, 10.0861], [3.922, -3.6911, 6.5], [5.883, -4.4851, 8.293], [3.922, -2.4607, 9.1895], [5.883, -0.4363, 10.0861], [11.7659, -3.6911, 6.5], [5.883, 5.2007, 8.293], [11.7659, -2.4607, 9.1895], [13.7269, -0.4363, 10.0861], [13.7269, 1.1518, 6.5], [7.844, -9.3279, 8.293], [13.7269, 2.3822, 9.1895], [7.844, -5.2791, 10.0861], [3.922, 3.1762, 7.3965], [7.844, 3.1762, 7.3965], [1.961, -1.6667, 7.3965], [9.805, -1.6667, 7.3965], [11.7659, 3.1762, 7.3965], [5.883, -1.6667, 7.3965], [13.7269, -1.6667, 7.3965], [7.844, -6.5095, 7.3965], [9.8057, -6.0677, 11.8666], [1.96, 0.7449, 12.818], [3.8998, 2.8427, 13.7061], [1.9184, 1.8696, 15.4277], [5.8725, 3.6162, 11.9063], [5.8707, 0.7688, 12.8172], [7.8401, 2.8005, 13.6504], [5.8112, 1.9829, 15.4263], [7.7826, 3.4307, 16.2464], [7.8491, 8.4576, 11.8965], [7.8561, 5.5672, 12.8077], [1.9701, -2.0445, 13.6262], [7.8813, 6.7381, 15.4208], [1.962, -1.4444, 16.2208], [7.8415, -1.2103, 11.9121], [7.8034, -4.0776, 12.7775], [9.8226, -1.9875, 13.6609], [7.882, -2.9113, 15.4182], [9.779, -1.3506, 16.3599], [9.8115, 3.6141, 11.9163], [9.8135, 0.7466, 12.8494], [11.7812, 2.8011, 13.644], [9.7602, 1.8983, 15.4951], [11.7893, 3.279, 16.2281], [3.9216, -1.2167, 11.9035], [3.928, -4.114, 12.8207], [5.8714, -2.0369, 13.6188], [3.9045, -2.9281, 15.4277], [5.8839, -1.5139, 16.2223], [11.7689, -1.2046, 11.9044], [11.7971, -4.0463, 12.766], [13.7206, -2.0404, 13.6207], [11.7436, -2.972, 15.4593], [13.7435, -1.5248, 16.2232], [5.8854, -6.0617, 11.9099], [13.7278, 0.7654, 12.8311], [7.8464, -6.8724, 13.6757], [13.8876, 1.9865, 15.5154], [8.077, -6.0151, 16.344], [2.0112, 5.8166, 17.2635], [3.9155, 1.5934, 11.0154], [7.8317, 9.6097, 14.6485], [7.8452, 1.5885, 11.0173], [3.931, -0.0288, 14.6938], [9.8102, 6.4266, 11.0074], [5.8894, 4.8441, 14.6544], [9.801, -3.245, 11.0059], [5.8873, -4.8578, 14.7254], [11.768, 1.5932, 11.0221], [7.8004, -0.0128, 14.6844], [5.8715, -3.2482, 10.9975], [9.8228, 4.7929, 14.7084], [5.8956, 6.4379, 10.9983], [9.797, -4.8337, 14.4924], [7.8426, -8.101, 11.0084], [11.8133, 0.0005, 14.753], [3.6991, 3.7109, 16.4975]]}}}, {"form": 2, "energy, eV": {"r²SCAN": 0.03, "PBEsol": 0.15, "RPBE": 0.11}, "in r²SCAN": {"parts": [{"part": "Hf on Al's site", "site's depth under the top": 0.0}, {"part": "Al adatom", "height over the top": 0.76, "straight beneath": "Al, 10.5 down", "neighbours": {"Al": "1 at 2.58, 1 at 2.66, 1 at 2.80", "Hf": "1 at 2.85, 1 at 3.06, 1 at 3.17"}}], "the parts' distances from each other, from an antisite's lattice site": [3.15], "other atoms far off any site, with that distance": [["Al", 0.81]], "its vibrations' entropy over form 1's, in k": -1.9, "its share of these defects at 300 °C": 0.03}}, {"form": 3, "energy, eV": {"r²SCAN": 0.04, "PBEsol": 0.01, "RPBE": 0.01}, "in r²SCAN": {"parts": [{"part": "Hf on Al's site", "site's depth under the top": 0.8}, {"part": "Al adatom", "height over the top": 1.14, "straight beneath": "Al, 9.1 down", "neighbours": {"Al": "1 at 2.74, 1 at 2.82, 1 at 2.97", "Hf": "1 at 2.86, 1 at 2.89"}}], "the parts' distances from each other, from an antisite's lattice site": [3.26], "its vibrations' entropy over form 1's, in k": 1.5, "its share of these defects at 300 °C": 0.66}}, {"form": 4, "energy, eV": {"r²SCAN": 0.29, "PBEsol": 0.21, "RPBE": 0.24}, "in r²SCAN": {"parts": [{"part": "Hf on Al's site", "site's depth under the top": 0.0}, {"part": "Al adatom", "height over the top": 1.08, "straight beneath": "no atom", "neighbours": {"Hf": "1 at 2.70, 1 at 2.84", "Al": "2 at 2.85, 2 at 3.22"}}], "the parts' distances from each other, from an antisite's lattice site": [2.63]}}, {"form": 5, "energy, eV": {"r²SCAN": 0.47, "PBEsol": 0.58, "RPBE": 0.48}, "in r²SCAN": {"parts": [{"part": "Hf on Al's site", "site's depth under the top": 0.0, "moment": 0.3}, {"part": "Al adatom", "height over the top": 0.82, "straight beneath": "Al, 10.5 down", "neighbours": {"Al": "1 at 2.61, 2 at 2.81", "Hf": "1 at 2.72, 2 at 3.16"}}], "the parts' distances from each other, from an antisite's lattice site": [2.71], "other atoms far off any site, with that distance": [["Al", 0.82]]}}, {"form": 6, "energy, eV": {"r²SCAN": 0.49, "PBEsol": 0.57, "RPBE": 0.49}, "in r²SCAN": {"parts": [{"part": "Hf adatom", "height over the top": 1.03, "straight beneath": "Al, 9.0 down", "neighbours": {"Hf": "1 at 2.77", "Al": "2 at 2.87, 1 at 2.96, 2 at 2.98"}, "moment": 0.6}]}}, {"form": 7, "energy, eV": {"r²SCAN": 0.53, "PBEsol": 0.67, "RPBE": 0.58}, "in r²SCAN": {"parts": [{"part": "Hf adatom", "height over the top": 0.21, "straight beneath": "no atom", "neighbours": {"Al": "2 at 2.74, 1 at 2.76, 1 at 3.01, 1 at 3.13, 1 at 3.31", "Hf": "1 at 2.92, 1 at 3.41"}}], "other atoms far off any site, with that distance": [["Al", 1.6], ["Al", 0.86], ["Al", 0.68]]}}, {"form": 8, "energy, eV": {"r²SCAN": 0.63, "PBEsol": 0.67, "RPBE": 0.55}, "in r²SCAN": {"parts": [{"part": "Hf on Al's site", "site's depth under the top": 0.0}, {"part": "Al adatom", "height over the top": 1.56, "straight beneath": "Al, 5.9 down", "neighbours": {"Al": "1 at 2.50, 1 at 2.73", "Hf": "1 at 2.67, 1 at 3.27"}}], "the parts' distances from each other, from an antisite's lattice site": [2.61]}}, {"form": 9, "energy, eV": {"r²SCAN": 0.68, "PBEsol": 0.79, "RPBE": 0.67}, "in r²SCAN": {"parts": [{"part": "Hf adatom", "height over the top": 0.72, "straight beneath": "Al, 10.4 down", "neighbours": {"Al": "1 at 2.68, 2 at 2.79, 1 at 2.85", "Hf": "2 at 3.14"}}], "other atoms far off any site, with that distance": [["Al", 1.01]]}}], "hops, with energies likewise": [{"hop": 1, "from form": 4, "to form": 2, "moves": ["Al goes 1.93 Å"], "saddle, eV": {"r²SCAN": 0.29, "PBEsol": 0.23, "RPBE": 0.24}}, {"hop": 2, "from form": 1, "to form": 5, "moves": ["Al goes 1.93 Å"], "saddle, eV": {"r²SCAN": 0.5, "PBEsol": 0.57, "RPBE": 0.47}}, {"hop": 3, "from form": 9, "to form": 7, "moves": ["Hf goes 0.94 Å", "Al goes 0.92 Å", "Al goes 0.66 Å"], "saddle, eV": {"r²SCAN": 0.69, "PBEsol": 0.79, "RPBE": 0.69}}, {"hop": 4, "from form": 8, "to form": 2, "moves": ["Al goes 2.74 Å"], "saddle, eV": {"r²SCAN": 0.69, "PBEsol": 0.74, "RPBE": 0.62}}, {"hop": 5, "from form": 9, "to form": 6, "moves": ["Hf goes 2.05 Å", "Al goes 1.01 Å, from off the sites to Al's site"], "saddle, eV": {"r²SCAN": 0.84, "PBEsol": 0.9, "RPBE": 0.82}, "r²SCAN Vineyard prefactor from form 1, THz": 0.71}, {"hop": 6, "from form": 1, "to form": 7, "moves": ["Al goes 2.64 Å, from off the sites to Al's site", "Hf goes 2.57 Å, from Al's site to off the sites", "Al goes 1.66 Å, from Al's site to off the sites"], "saddle, eV": {"r²SCAN": 0.92, "PBEsol": 1.12, "RPBE": 0.97}, "r²SCAN Vineyard prefactor from form 1, THz": 0.34}, {"hop": 7, "from form": 8, "to form": 7, "moves": ["Al goes 2.32 Å, from off the sites to Al's site", "Hf goes 2.19 Å, from Al's site to off the sites", "Al goes 1.62 Å, from Al's site to off the sites"], "saddle, eV": {"r²SCAN": 1.35, "PBEsol": 1.47, "RPBE": 1.27}, "r²SCAN Vineyard prefactor from form 1, THz": 1.4}, {"hop": 8, "from form": 6, "to form": 4, "moves": ["Hf goes 2.78 Å, from off the sites to Al's site", "Al goes 2.68 Å, from Al's site to off the sites"], "saddle, eV": {"r²SCAN": 1.38, "PBEsol": 1.42, "RPBE": 1.3}, "r²SCAN Vineyard prefactor from form 1, THz": 3.1}], "directions": {"along [010]": {"the hops in one period of r²SCAN's route, each in some orientation and sense": [5, 5], "limiting hop": {"r²SCAN": 5, "PBEsol": 5, "RPBE": 5}, "migration barrier, eV": {"r²SCAN": 0.84, "PBEsol": 0.9, "RPBE": 0.82, "spread": "0.08 eV, or 9% of their mean size"}, "form 1 isn't on this route, whose barrier from its own lowest form is, in eV": {"r²SCAN": 0.35, "PBEsol": 0.33, "RPBE": 0.33}, "activation energy, with its formation, eV": {"r²SCAN": 2.29, "PBEsol": 2.42, "RPBE": 2.16, "spread": "0.26 eV, or 11% of their mean size"}, "rates": {"r²SCAN unstable mode, i THz": 1.6, "r²SCAN Vineyard prefactor from form 1, in the fixed cell, THz": 0.71, "log10 of the passages over one such saddle each way, per second, over the number of defects in the lowest form": {"100 °C": {"r²SCAN": 0.6, "PBEsol": -0.2, "RPBE": 0.8, "spread": 1.0}, "300 °C": {"r²SCAN": 4.5, "PBEsol": 4.0, "RPBE": 4.7, "spread": 0.7}, "400 °C": {"r²SCAN": 5.6, "PBEsol": 5.1, "RPBE": 5.7, "spread": 0.6}}}, "log10 of the defect's own diffusion coefficient at 300 °C, in cm²/s": {"r²SCAN": -11.4, "PBEsol": -12.1, "RPBE": -11.4}, "log10 of δD, in cm³/s": {"100 °C": {"r²SCAN": -41.8, "PBEsol": -43.6, "RPBE": -40.0, "spread": 3.6}, "300 °C": {"r²SCAN": -31.0, "PBEsol": -32.2, "RPBE": -29.9, "spread": 2.3}, "400 °C": {"r²SCAN": -28.0, "PBEsol": -29.0, "RPBE": -27.0, "spread": 2.0}}, "limiting saddle, in r²SCAN": {"moving atoms": [{"element": "Hf", "off the straight line": 0.06, "neighbours": {"Al": "1 at 2.71, 1 at 2.83, 1 at 2.84, 1 at 3.37, 1 at 3.48", "Hf": "1 at 2.84"}, "moment": -0.46}, {"element": "Al", "off the straight line": 0.07, "neighbours": {"Al": "1 at 2.52, 1 at 2.54, 1 at 2.58, 1 at 2.66, 1 at 2.74", "Hf": "1 at 2.71, 1 at 2.78, 2 at 2.83"}}], "structure": {"elements, in order": "Al32Hf8Al40Hf17", "positions": [[1.961, 1.1518, 6.5], [3.922, 0.3578, 8.293], [1.961, 2.3822, 9.1895], [3.922, 4.4066, 10.0861], [5.883, 1.1518, 6.5], [7.844, 0.3578, 8.293], [5.883, 2.3822, 9.1895], [7.844, 4.4066, 10.0861], [7.844, 5.9947, 6.5], [9.805, 5.2007, 8.293], [7.844, 7.2251, 9.1895], [1.961, -0.4363, 10.0861], [7.844, -3.6911, 6.5], [9.805, -4.4851, 8.293], [7.844, -2.4607, 9.1895], [9.805, -0.4363, 10.0861], [9.805, 1.1518, 6.5], [11.7659, 0.3578, 8.293], [9.805, 2.3822, 9.1895], [11.7659, 4.4066, 10.0861], [3.922, -3.6911, 6.5], [5.883, -4.4851, 8.293], [3.922, -2.4607, 9.1895], [5.883, -0.4363, 10.0861], [11.7659, -3.6911, 6.5], [5.883, 5.2007, 8.293], [11.7659, -2.4607, 9.1895], [13.7269, -0.4363, 10.0861], [13.7269, 1.1518, 6.5], [7.844, -9.3279, 8.293], [13.7269, 2.3822, 9.1895], [7.844, -5.2791, 10.0861], [3.922, 3.1762, 7.3965], [7.844, 3.1762, 7.3965], [1.961, -1.6667, 7.3965], [9.805, -1.6667, 7.3965], [11.7659, 3.1762, 7.3965], [5.883, -1.6667, 7.3965], [13.7269, -1.6667, 7.3965], [7.844, -6.5095, 7.3965], [9.8084, -6.0887, 11.9507], [2.0001, 0.5174, 12.6341], [4.0398, 2.8295, 13.6001], [1.8776, 2.0732, 14.7929], [3.7277, 2.9326, 16.2801], [5.9093, 3.6361, 11.8865], [5.8772, 0.7232, 12.8367], [7.8258, 2.8085, 13.6577], [5.9361, 1.8642, 15.4857], [7.8227, 3.4181, 16.2667], [7.8163, 8.4439, 11.8796], [7.8249, 5.5613, 12.8465], [1.9623, -2.0712, 13.6623], [7.702, 6.75, 15.4517], [1.9408, -1.6224, 16.2947], [7.8515, -1.2178, 11.9087], [7.8465, -4.0579, 12.8357], [9.8257, -2.0228, 13.6307], [7.7998, -2.9376, 15.4762], [9.817, -1.537, 16.2135], [9.7957, 3.6268, 11.9249], [9.8042, 0.7612, 12.8129], [11.777, 2.8104, 13.6311], [9.7682, 1.9465, 15.439], [11.8017, 3.2971, 16.2227], [3.9534, -1.2489, 11.901], [3.9116, -4.1038, 12.8158], [5.8995, -2.0216, 13.6487], [3.9945, -2.8841, 15.4204], [5.8939, -1.3442, 16.2457], [11.769, -1.2088, 11.9037], [11.7884, -4.0721, 12.833], [13.7066, -2.0076, 13.6862], [11.9152, -2.8189, 15.5264], [13.8351, -1.0563, 16.3004], [5.839, -6.0292, 11.8578], [13.704, 0.7488, 12.8026], [7.6538, -6.7783, 13.5834], [13.8234, 1.8485, 15.5518], [7.9004, -6.2065, 16.2867], [3.9412, 1.5939, 10.999], [7.9035, 9.6657, 14.5757], [7.8411, 1.5912, 11.0181], [3.844, 0.0269, 14.7569], [9.794, 6.4285, 11.021], [5.8227, 4.7617, 14.7374], [9.8131, -3.258, 11.0254], [5.8538, -4.8611, 14.6824], [11.7567, 1.5985, 11.0093], [7.8787, -0.0376, 14.6817], [5.8809, -3.2477, 11.0131], [9.812, 4.8468, 14.7477], [5.8883, 6.4351, 11.0153], [9.8791, -4.7893, 14.7249], [7.839, -8.0926, 11.0112], [11.7345, 0.0203, 14.6962], [0.9891, 0.9332, 17.0845]]}}}, "across [010]": {"the hops in one period of r²SCAN's route, each in some orientation and sense": [8, 1, 4, 7, 3, 5], "limiting hop": {"r²SCAN": 8, "PBEsol": 7, "RPBE": 8}, "migration barrier, eV": {"r²SCAN": 1.38, "PBEsol": 1.47, "RPBE": 1.3, "spread": "0.17 eV, or 13% of their mean size"}, "each method's limiting saddle over the plain Hf adatom on (101), eV": {"r²SCAN": 0.89, "PBEsol": 0.91, "RPBE": 0.81}, "activation energy, with its formation, eV": {"r²SCAN": 2.84, "PBEsol": 3.0, "RPBE": 2.64, "spread": "0.36 eV, or 13% of their mean size"}, "rates": {"r²SCAN unstable mode, i THz": 1.9, "r²SCAN Vineyard prefactor from form 1, in the fixed cell, THz": 3.1, "prefactor in a method with another limiting hop or lowest form, from r²SCAN's vibrations of those, as used, THz": {"PBEsol": 1.4}, "log10 of the passages over one such saddle each way, per second, over the number of defects in the lowest form": {"100 °C": {"r²SCAN": -6.2, "PBEsol": -7.8, "RPBE": -5.0, "spread": 2.8}, "300 °C": {"r²SCAN": 0.3, "PBEsol": -0.8, "RPBE": 1.1, "spread": 1.9}, "400 °C": {"r²SCAN": 2.1, "PBEsol": 1.1, "RPBE": 2.8, "spread": 1.7}}}, "log10 of the defect's own diffusion coefficient at 300 °C, in cm²/s": {"r²SCAN": -15.2, "PBEsol": -16.2, "RPBE": -14.6}, "log10 of δD, in cm³/s": {"100 °C": {"r²SCAN": -48.1, "PBEsol": -50.4, "RPBE": -45.5, "spread": 4.9}, "300 °C": {"r²SCAN": -34.8, "PBEsol": -36.2, "RPBE": -33.1, "spread": 3.1}, "400 °C": {"r²SCAN": -31.1, "PBEsol": -32.3, "RPBE": -29.6, "spread": 2.7}}, "limiting saddle, in r²SCAN": {"moving atoms": [{"element": "Hf", "off the straight line": 0.12, "neighbours": {"Al": "1 at 2.72, 1 at 2.94, 1 at 2.99, 1 at 3.05", "Hf": "1 at 2.73"}, "moment": 0.69}, {"element": "Al", "off the straight line": 0.11, "neighbours": {"Al": "1 at 2.53, 1 at 2.56, 1 at 3.11", "Hf": "1 at 2.72, 1 at 2.89"}}], "structure": {"elements, in order": "Al32Hf8Al40Hf17", "positions": [[1.961, 1.1518, 6.5], [3.922, 0.3578, 8.293], [1.961, 2.3822, 9.1895], [3.922, 4.4066, 10.0861], [5.883, 1.1518, 6.5], [7.844, 0.3578, 8.293], [5.883, 2.3822, 9.1895], [7.844, 4.4066, 10.0861], [7.844, 5.9947, 6.5], [9.805, 5.2007, 8.293], [7.844, 7.2251, 9.1895], [1.961, -0.4363, 10.0861], [7.844, -3.6911, 6.5], [9.805, -4.4851, 8.293], [7.844, -2.4607, 9.1895], [9.805, -0.4363, 10.0861], [9.805, 1.1518, 6.5], [11.7659, 0.3578, 8.293], [9.805, 2.3822, 9.1895], [11.7659, 4.4066, 10.0861], [3.922, -3.6911, 6.5], [5.883, -4.4851, 8.293], [3.922, -2.4607, 9.1895], [5.883, -0.4363, 10.0861], [11.7659, -3.6911, 6.5], [5.883, 5.2007, 8.293], [11.7659, -2.4607, 9.1895], [13.7269, -0.4363, 10.0861], [13.7269, 1.1518, 6.5], [7.844, -9.3279, 8.293], [13.7269, 2.3822, 9.1895], [7.844, -5.2791, 10.0861], [3.922, 3.1762, 7.3965], [7.844, 3.1762, 7.3965], [1.961, -1.6667, 7.3965], [9.805, -1.6667, 7.3965], [11.7659, 3.1762, 7.3965], [5.883, -1.6667, 7.3965], [13.7269, -1.6667, 7.3965], [7.844, -6.5095, 7.3965], [9.823, -6.0583, 11.8994], [2.0076, 0.7216, 12.7617], [3.9322, 2.7891, 13.6213], [1.9173, 1.9284, 15.364], [3.9321, 3.2404, 16.2234], [5.8844, 3.6283, 11.9024], [5.8741, 0.7182, 12.8332], [7.8248, 2.8202, 13.6403], [5.9468, 1.8811, 15.4496], [7.8403, 3.4716, 16.242], [7.8519, 8.4483, 11.8871], [7.8355, 5.6333, 12.8617], [1.9264, -1.9911, 13.8398], [7.6809, 6.8571, 15.4992], [2.021, -2.8722, 16.8257], [7.8568, -1.2155, 11.8953], [7.8702, -4.1003, 12.8168], [9.8178, -2.0361, 13.6251], [7.8159, -2.929, 15.4425], [9.8244, -1.5401, 16.2123], [9.7933, 3.635, 11.909], [9.799, 0.7586, 12.7954], [11.7631, 2.8146, 13.6103], [9.7713, 1.9508, 15.4207], [11.7776, 3.3519, 16.209], [3.9087, -1.241, 11.944], [3.9287, -4.1199, 12.8004], [5.935, -2.022, 13.627], [4.0494, -2.8987, 15.318], [5.9048, -1.3701, 16.2505], [11.7578, -1.216, 11.8884], [11.7654, -4.0776, 12.8239], [13.7071, -1.9932, 13.6643], [11.9109, -2.8234, 15.481], [13.8075, -0.9748, 16.3259], [5.881, -6.0519, 11.8876], [13.6681, 0.7605, 12.7442], [7.8461, -6.8241, 13.6011], [13.7157, 1.9066, 15.4016], [7.8503, -6.2992, 16.2436], [3.9392, 1.5869, 11.0021], [7.7843, 9.7751, 14.4768], [7.8376, 1.5944, 11.0124], [3.884, -0.0043, 14.777], [9.7988, 6.4363, 11.034], [5.8408, 4.7803, 14.6672], [9.8118, -3.2488, 11.0085], [5.9059, -4.8971, 14.6518], [11.7452, 1.6005, 10.9859], [7.8885, -0.0373, 14.6751], [5.887, -3.248, 11.0138], [9.8266, 4.8328, 14.7217], [5.8854, 6.4325, 11.0157], [9.8569, -4.8402, 14.7428], [7.8505, -8.0965, 11.0075], [11.72, 0.0177, 14.6678], [0.924, -0.386, 16.9771]]}}}}, "for reference, copper's adatom on (111), calculated alike": {"migration barrier, eV": {"r²SCAN": 0.05, "PBEsol": 0.05, "RPBE": 0.05}, "activation energy, with its formation, eV": {"r²SCAN": 0.94, "PBEsol": 0.99, "RPBE": 0.75}}, "doubts": ["Some of these results are doubtful; see the notes after them."], "notes_on_the_results": {"doubts": ["Some of its structures, but not all, have moments on the slab's held underside, and their magnetism lowers them by up to 0.11 eV in r²SCAN. So that much of its energies' differences may not be the defect's own.", "The search found other magnetic states, lower by up to 0.11 eV in r²SCAN. Their energies are used, but their structures weren't relaxed again. r²SCAN tends to overstate metals' magnetism."]}, "run_times": ["r²SCAN relaxation of the crystal, and its stresses in each functional, in the DFT code (4 atoms): 100 s on 16 vCPUs (AMD EPYC).", "r²SCAN relaxation of the clean face in the DFT code (12 atoms): 10 s on 16 vCPUs (AMD EPYC).", "r²SCAN relaxation (96 atoms): 83 s on 16 vCPUs (Intel Xeon).", "r²SCAN single point, with a search for lower electronic states, in the DFT code, 18 runs (96 to 97 atoms): 52 to 119 s each on one H100.", "PBEsol single point, with a search for lower electronic states, in the DFT code, 18 runs (96 to 97 atoms): 14 to 25 s each on one H100.", "RPBE single point, with a search for lower electronic states, in the DFT code, 18 runs (96 to 97 atoms): 17 to 44 s each on one H100.", "r²SCAN vibrations in the DFT code (96 atoms): 41 s on one H100.", "search for forms and paths on a learned potential, 2 runs (97 atoms): 537 to 955 s each on 16 vCPUs (AMD EPYC).", "r²SCAN single points on proposed structures in the DFT code, 4 runs (97 atoms): 14 to 17 s each on one H100.", "r²SCAN relaxation, 11 runs (97 atoms): 9 to 19 s each on one H100.", "r²SCAN climbing-image elastic band in the DFT code, 15 runs (97 atoms): 17 to 48 s each on one H100.", "r²SCAN vibrations, for some of the atoms, in the DFT code, 16 runs (97 atoms): 79 to 97 s each on one H100."]}